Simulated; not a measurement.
{"formula": "ReOF4", "space_group": "C2/c", "property": "altermagnetism and spin splitting", "method": {"name": "r²SCAN+rVV10", "program": "dft", "known_error": "Its classing of a given order agreed with a second analysis for all 137 antiferromagnets in our tests, so it is as sure as the calculated order and structure."}, "notes": ["These values belong to the calculated collinear order, which may well not be the real one, and another order would have others.", "The values leave out spin–orbit coupling.", "The remaining notes are on the crystal's structure and ground state.", "Without a U, the gap in r²SCAN+rVV10 of a compound with moments on an open d shell can be several times too narrow.", "With spin–orbit coupling a gap in r²SCAN+rVV10 is usually too narrow, so it needn't be nearer the real one than the gap without.", "The magnetic orders were compared without spin–orbit coupling, which is strong on Re, and can change which is lowest.", "r²SCAN+rVV10 can choose the wrong magnetic order, or give one to a crystal that really has none."], "caution": "Some of these results are doubtful; see the notes after them.", "values": {"is_altermagnet": false, "largest_spin_moment_within_a_sphere_μB": 0.34, "best_other_order_less_best_altermagnet_meV_per_magnetic_atom": -0.1}, "structure": {"cell": {"a": 18.203, "b": 5.491, "c": 14.286, "beta": 113.59}, "sites": [["Re", "8f", 0.1102, 0.0867, 0.181], ["Re", "8f", 0.136, 0.4126, 0.8921], ["O", "8f", 0.1309, 0.1284, 0.6152], ["O", "8f", 0.1772, 0.375, 0.4782], ["F", "8f", 0.0015, 0.1453, 0.1084], ["F", "8f", 0.0373, 0.3544, 0.8973], ["F", "8f", 0.0794, 0.3862, 0.2739], ["F", "8f", 0.0794, 0.1123, 0.7715], ["F", "8f", 0.1306, 0.3662, 0.1231], ["F", "8f", 0.1724, 0.1302, 0.9676], ["F", "8f", 0.2096, 0.3591, 0.834], ["F", "8f", 0.2051, 0.1409, 0.2941]], "relaxed_in": "r²SCAN+rVV10", "starting_structure": "a measured one from the Crystallography Open Database"}, "ground_state": {"method": "r²SCAN+rVV10", "program": "dft", "energy_above_hull_meV_per_atom": 0, "magnetic_order": "antiferromagnetic", "kind_of_order_is_decided_in_this_method": false}, "notes_on_the_results": {"notes": ["In the calculated order, spins are parallel out to 3.97 Å, and opposed in all of the Re2–Re2 pairs at 4.44 Å and in all of the Re1–Re2 pairs at 4.69 Å. An element's sites are numbered as they come in the structure. The real crystal's pattern can be another.", "It isn't an altermagnet, since an inversion takes one spin's atoms to the other's, which makes the two spins' bands the same at every k-point. Of the orders that were searched, the best altermagnet lies within 0.5 meV per Re of it, which is too close to rank. That compares the best order of each sort on the structure and k-points of the search's rougher runs, and so leaves out what each gains by relaxing.", "The remaining notes are on the crystal's structure and ground state.", "Its volume ends 8% smaller than in the measured structure from which it began. The calculation leaves out thermal and zero-point expansion.", "The magnetic order is undecided, since the lowest states are too close to rank with confidence.", "The ground state's band edges weren't searched for again with spin–orbit coupling, so its gap with that may be too wide."]}}